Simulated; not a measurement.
{"formula": "Sn2ClF3", "space_group": "P2_13", "property": "large polarons", "method": {"name": "r²SCAN, by Fröhlich's model and Feynman's solution of it, from the band masses, the Born charges and the vibrations at Γ", "program": "dft", "known_error": "In our tests on six simple semiconductors and halides, the electrons' coupling lay within 20% of the value that follows from measurements in five (listed by Devreese, arXiv:cond-mat/0004497) and was half of it in CuCl (whose measured phonon we took from memory), and holes, edges of d or f bands and compounds of Pb, Bi or Po weren't tested."}, "notes": ["Spin–orbit coupling is left out. Where an edge is made of the levels of Sn, other than s levels, it can change that carrier's mass severalfold, and the other values change with the mass.", "Masses are in electron masses, at the polar phonons' energy from each band edge, and α is the Fröhlich coupling. The model leaves out short-range forces, which can trap a carrier whatever its α.", "Here k is in the reciprocal vectors of the cell that is given.", "The remaining notes are on the crystal's structure and ground state.", "The gap of a halide in r²SCAN is typically 25 to 35% too narrow, by our tests."], "caution": "The crystal's structure or ground state is in some doubt; see the notes after the results.", "values": {"electron_frohlich_coupling": 6.27, "electron_polaron_binding_meV": null, "electron_polaron_mass_m_e": null, "hole_frohlich_coupling": null, "hole_polaron_binding_meV": null, "hole_polaron_mass_m_e": null, "mean_longitudinal_polar_phonon_meV": 30}, "structure": {"cell": {"a": 7.828}, "sites": [["Sn", "4a", 0.0994, 0.0994, 0.0994], ["Sn", "4a", 0.4328, 0.4328, 0.4328], ["Cl", "4a", 0.7608, 0.7608, 0.7608], ["F", "12b", 0.1168, 0.1243, 0.3687]], "relaxed_in": "r²SCAN", "starting_structure": "a measured one from the Crystallography Open Database"}, "ground_state": {"method": "r²SCAN", "program": "dft", "energy_above_hull_meV_per_atom": 0, "magnetic_order": "none"}, "notes_on_the_results": {"notes": ["ε∞ is 3.76 and ε₀ is 32.5, and 1/ε∞ − 1/ε₀, as a mean over directions, is 0.235. The longitudinal polar modes that screen most lie between 16 and 57 meV. One mean stands for them only roughly.", "Electrons, at a point near k = (0.04, 0.04, 0): the conductivity mass is 1.5, and α uses ⟨√m⟩² = 1.4, over 3 bands. Summed over the polar modes, α is 6.27, and with a mean phonon of 30 meV the length √(ħ/2mω) is 9.5 Å. The polaron is bound by 210 meV, and its mass is 12. The bands' mixing, which is left out, would make the polaron heavier. By direction and band, the masses run from about 0.57 to 1.9 or more, so one mass stands for them only roughly. The polaron's binding and mass count as no value, since so strongly coupled a carrier may well trap itself and hop, which a large polaron's model doesn't describe.", "Holes, at a point near k = (0.47, 0.47, 0.47): the conductivity mass is 1.9, and α uses ⟨√m⟩² = 1.9, over 4 bands. Summed over the polar modes, α is 7.15, and with a mean phonon of 30 meV the length √(ħ/2mω) is 8.3 Å. The polaron is bound by 248 meV, and its mass is 37. The bands' mixing, which is left out, would make the polaron heavier. By direction and band, the masses run from about 0.56 to 7.7 or more, so one mass stands for them only roughly. The polaron's binding and mass are unsure, since so strongly coupled a carrier may well trap itself and hop, which a large polaron's model doesn't describe. None of these numbers for the holes counts as a value, since in r²SCAN another valley at Γ, or a flat stretch of the band, lies within 0.05 eV of their edge, and the model leaves that out.", "The remaining notes are on the crystal's structure and ground state.", "The crystal's relaxation began in space group P2_12_12_1 with 24 atoms in the primitive cell, and ended within 0.03 Å of the higher symmetry of space group P2_13.", "Learned potentials relaxed some other structures of this formula and put them higher, and DFT didn't calculate them, so one may still be lower."]}, "run_times": {"this_property": ["r²SCAN DFPT Γ-point phonons, permittivity and Born charges with their ground state (24 atoms, 3×3×3 k-mesh, further k-points of its own for the field's response): 90 s on 16 vCPUs (AMD EPYC).", "r²SCAN single point with band energies, 2 runs (24 atoms, 3×3×3 k-mesh): 73 s (bands at 197 k-points) and 1.7 min (bands at 393 k-points) on 16 vCPUs.", "r²SCAN single point with band energies, 4 runs (24 atoms, 3×3×3 k-mesh): from 14 s (bands at 1 k-point) to 21 s (bands at 6 k-points) on 4 vCPUs (AMD EPYC), summing to 72 s.", "Together these used 75 vCPU-minutes."]}}